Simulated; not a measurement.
{"formula": "HoMn6Sn6", "space_group": "P6/mmm", "property": "magnetic moments under pressure", "method": {"name": "r²SCAN, from cells of slightly less and more volume with the shape and atoms relaxed, at 0 K", "program": "our DFT code", "known_error": "In our tests of r²SCAN on three strongly magnetic metals, the net moment's fall with pressure was within 12% of the measured one in two of them, but three times too small in YFe₂, and in 29 crystals whose d ln m/d ln V was 1 or more, another meta-GGA found no magnetic order in half, and typically differed by a factor of two in the rest; none of those tests used our PAW files with 4f in the core."}, "notes": ["r²SCAN can give V, Cr or Mn moments that are too large, or that the real metal lacks, and may then make it far too soft. In one test, on ten metals in which a third or more of the atoms were of those elements and had at least 1 μB, three bulk moduli were 24 to 43% below the measured ones, and the rest within 18%.", "The values leave out spin–orbit coupling.", "The remaining notes are on the crystal's structure and ground state.", "Ho is calculated as trivalent, with its 4f electrons held in the core, so their moment and levels are left out. Its PAW file is pslibrary's, regenerated with an added f projector that was set by agreement with VASP.", "The ground state's values with spin–orbit coupling are our DFT code's without it, plus the changes that VASP finds in r²SCAN, since our DFT code can't add it with our PAW files that hold 4f electrons in the core.", "r²SCAN can give a metal moments that are too large, or that the real one lacks, and can choose the wrong order.", "r²SCAN's large moments on Mn made several metals' volumes over 5% too large in our tests."], "caution": "The crystal's structure or ground state is in some doubt; see the notes after the results.", "values": {"log_moment_slope_with_log_volume": 0.9, "hydrostatic_bulk_modulus_GPa": 63.4}, "structure": {"cell": {"a": 5.64, "c": 9.074}, "sites": [["Ho", "1a", 0, 0, 0], ["Mn", "6i", 0.5, 0, 0.2469], ["Sn", "2c", "1/3", "2/3", 0], ["Sn", "2d", "1/3", "2/3", 0.5], ["Sn", "2e", 0, 0, 0.338]], "relaxed_in": "r²SCAN", "starting_structure": "a calculated one from the Materials Project"}, "ground_state": {"method": "r²SCAN", "program": "our DFT code", "energy_above_hull_meV_per_atom": 2, "magnetic_order_without_4f_moments": "antiferromagnetic", "kind_of_order_is_decided_in_this_method": false}, "notes_on_the_results": {"notes": ["With 2% less and more volume (steps of 0.02 in ln V), and the shape and atoms relaxed, in the same magnetic order, the pressure changes by +1.33 and −1.21 GPa, which is a bulk modulus of 63.4 GPa. Each 1% of volume changes a by 0.39% and c by 0.22%.", "The integral of the spin density's size, which is 1.83 μB per atom, changes by −1.85% when squeezed and by +1.76% when stretched, so d ln m/d ln V is 0.90.", "The remaining notes are on the crystal's structure and ground state.", "The magnetic order is undecided, since the lowest states are too close to rank with confidence.", "In its magnetic order, a distortion strains the crystal by up to 0.5% and shifts atoms by up to 0.03 Å, which is averaged out in the structure that is given."]}, "run_times": {"this_property": ["Our DFT code, r²SCAN relaxation in a fixed cell, 7 runs (26 atoms, 200 k-points, spin-polarised): from 95 s (3 steps) to 2.6 min (4 steps) on 16 vCPUs (AMD EPYC), summing to 14 min."]}}